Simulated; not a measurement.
{"formula": "YNiF6", "space_group": "P-1", "property": "magnetic ordering temperature, exchange couplings and magnons", "method": {"name": "r²SCAN+U (U = 2.4 eV on Ni) fit to collinear orders' energies, with a classical Monte Carlo", "program": "The DFT code and UppASD 6.0.2", "known_error": "On oxides and fluorides with a U it was mostly too low, and came within a quarter of the measured ordering temperature for 7 of 9 in our first test but only 1 of 11 in a second, where it gave 0.1 to 2 times the measured one, and it was far too high for a ferromagnetic iodide."}, "notes": ["These values belong to the calculated collinear order, which may well not be the real one, and another order would have others.", "The couplings are from the energies of collinear orders, with the relaxed crystal held. 17 runs were made, in cells of up to 32 atoms. The k-meshes have 24 to 48 points.", "The model leaves out anisotropy, which can hold a collinear order against a small gain.", "The Curie–Weiss temperature is much rougher than an ordering temperature, and can have the wrong sign where couplings compete.", "A coupling's neighbours are the number of such pairs that an atom of its first site has, on average.", "With the same couplings, quantum spins S would have mean-field and Curie–Weiss temperatures (S + 1)/S times as large as these classical ones.", "With a U the couplings and magnons may still be too strong. Classical spins order too low, which can hide that in the temperature.", "The remaining notes are on the crystal's structure and ground state.", "In our tests on five chlorides and bromides, the gap in r²SCAN with a U was up to 1.5 eV too narrow. We have tested no fluoride, whose gap may be several eV too narrow.", "r²SCAN+U can choose the wrong magnetic order, or give one to a crystal that really has none.", "With a U, an order of the d orbitals can distort a crystal far more than it really does."], "caution": "Some of these results are doubtful; see the notes after them.", "values": {"curie_temperature_K": null, "mean_field_temperature_K": null, "curie_weiss_temperature_K": 0.43, "model_keeps_the_order": false, "magnon_bandwidth_meV": null, "mean_spins_with_what_they_induce_μB": {"Ni": 1.0}, "chief_couplings": [{"pair": "Ni–Ni", "distance_Å": 5.03, "neighbours": 2, "J_meV": 0.06}, {"pair": "Ni–Ni", "distance_Å": 5.16, "neighbours": 2, "J_meV": -0.05}, {"pair": "Ni–Ni", "distance_Å": 5.27, "neighbours": 2, "J_meV": 0.03}, {"pair": "Ni–Ni", "distance_Å": 5.44, "neighbours": 2, "J_meV": -0.05}, {"pair": "Ni–Ni", "distance_Å": 5.66, "neighbours": 2, "J_meV": -0.01}, {"pair": "Ni–Ni", "distance_Å": 7.46, "neighbours": 2, "J_meV": 0.07}]}, "structure": {"cell": {"a": 5.025, "b": 5.156, "c": 5.437, "alpha": 64.11, "beta": 65.35, "gamma": 62.34}, "sites": [["Y", "1a", 0, 0, 0], ["Ni", "1h", 0.5, 0.5, 0.5], ["F", "2i", 0.1335, 0.7272, 0.7323], ["F", "2i", 0.2779, 0.58, 0.2751], ["F", "2i", 0.4046, 0.1395, 0.7367]], "relaxed_in": "r²SCAN+U (U = 2.4 eV on Ni)", "starting_structure": "a calculated one from the Alexandria database"}, "ground_state": {"method": "r²SCAN+U", "program": "dft", "energy_above_hull_meV_per_atom": 74, "magnetic_order": "ferromagnetic", "kind_of_order_is_decided_in_this_method": false}, "notes_on_the_results": {"notes": ["They are fitted to E = −Σ J e·e over pairs of unit vectors, so a positive J favours parallel spins. There are 7 couplings, out to 7.5 Å, which take in those of longer bonds. Of the couplings, 1 is too small to tell from none, and taken as none. The fit misses the energies by 0.00 meV per spin, where those energies span 0.46 meV per spin. One of the orders lies 0.16 meV per spin below the calculated order.", "All of one atom's couplings add up to: Ni +0.11 meV.", "Cooled in UppASD, the model ends in another collinear order, 0.16 meV per spin below this order. That gain is 74.0% of the cooled state's energy. In that state the Ni–Ni pairs at 5.16 Å that are parallel in this order have a mean cosine of −1.00, and the Ni–Ni pairs at 5.44 Å that are parallel in this order have a mean cosine of −1.00.", "In a classical Monte Carlo (UppASD) the cooled state orders at 1.3 K, against 1.7 K in mean field. Since that state isn't the collinear order that was calculated, neither of its temperatures is given as a value.", "The remaining notes are on the crystal's structure and ground state.", "The crystal's relaxation began in space group Fm-3m with 8 atoms in the primitive cell, and didn't keep that symmetry.", "The magnetic order is undecided, since the lowest states are too close to rank with confidence.", "The gap depends on the order: in r²SCAN+U and on the same k-points, another state, with opposed spins and no net moment, has a gap that is 0.24 eV wider."]}, "run_times": {"this_property": ["r²SCAN+U single point, 17 runs (spin-polarised): from 11 s (16 atoms, 48 k-points) to 29 s (32 atoms, 24 k-points) on 16 vCPUs, summing to 5.6 min.", "UppASD, classical Heisenberg Monte Carlo temperature scan with the model's ground state (2 spins and 12 couplings per cell, supercells of some thousands of spins): 28 s on 16 vCPUs (AMD EPYC).", "Together these used 97 vCPU-minutes."]}}